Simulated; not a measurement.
{"series": "Binding of C₂H₃N₄⁻, to give M(II) with 1 × 3-amino-1,2,4-triazole, at a net charge of +1", "what_changes": "the element M", "about": "These values are gathered from the members' own records, and the series may have further members that aren't given here. A pair of members is compared in the methods that have both. The methods disagree on it if two put it in opposite orders, each by more than any stated margin, and it's otherwise too close to tell if one is within that margin. Signs are counted likewise. A percentage is null where the mean size is within the margin. Agreement between methods doesn't show that they're right.", "quantities": [{"quantity": "log₁₀ K of binding, with 12 outer waters", "methods_and_checks": ["Single points in def2-TZVPD and SMD water, with any CCSD(T) in a local approximation (DLPNO) and near its basis limit, on B3LYP-D4's structures and vibrations of the lowest forms that a learned potential proposed, at 25 °C. Any CCSD(T) has ωB97M-V's outer waters. All methods share their arrangements, which scatter by about 6 kJ/mol a solute, so small differences between members may be chance. Against 553 binding constants that were measured, or follow from measured constants, ωB97M-V's values with 12 outer waters were 2.5 powers of ten off on average (50% of their mean size), with a mean error of +1.8. The other methods' average misses were: PBE0-D3(BJ) 3.3, r²SCAN-D4 2.9, CCSD(T) 2.5 (on 131). Between like-charged cases that differ only in the ion or the ligand, the 2741 changes were off by 67% of their measured mean size, and 92% of the 1754 of a power of ten or more had the right sign. Within one oxidation state, the 2708 changes were off by 67% of their measured mean size, and 92% of the 1736 of a power of ten or more had the right sign. The check of ωB97M-V, whose marks were 2 powers of ten, 50% and 85%, was missed."], "members": [{"member": "Co", "note": "[Co(H₂O)₆]²⁺ + C₂H₃N₄⁻ ⇌ [Co(C₂H₃N₄)(H₂O)₅]⁺ + H₂O.", "ωB97M-V": 8.2, "PBE0-D3(BJ)": 8.2, "r²SCAN-D4": 8.5}, {"member": "Ni", "note": "[Ni(H₂O)₆]²⁺ + C₂H₃N₄⁻ ⇌ [Ni(C₂H₄N₄)(OH)(H₂O)₄]⁺ + H₂O.", "ωB97M-V": 7.9, "PBE0-D3(BJ)": 7.6, "r²SCAN-D4": 8.0}, {"member": "Cu", "note": "[Cu(H₂O)₆]²⁺ + C₂H₃N₄⁻ ⇌ [Cu(C₂H₄N₄)(OH)(H₂O)₃]⁺ + 2 H₂O.", "ωB97M-V": 9.0, "PBE0-D3(BJ)": 10.8, "r²SCAN-D4": 11.0}, {"member": "Zn", "note": "[Zn(H₂O)₆]²⁺ + C₂H₃N₄⁻ ⇌ [Zn(C₂H₃N₄)(H₂O)₅]⁺ + H₂O.", "ωB97M-V": 6.3, "PBE0-D3(BJ)": 5.7, "r²SCAN-D4": 5.6, "CCSD(T)": 6.0}], "agreement": {"margin": 0.5, "all methods": {"on_each_member's_sign": {"agree": 4, "disagree": 0}, "on_each_pair's_order": {"agree": 5, "disagree": 0, "too_close_to_tell": 1}}, "PBE0-D3(BJ) against ωB97M-V": {"on_each_member's_sign": {"agree": 4, "disagree": 0}, "on_each_pair's_order": {"agree": 5, "disagree": 0, "too_close_to_tell": 1}, "mean_difference": 0.225, "mean_absolute_difference_as_percent_of_the_mean_size": 8.6, "mean_absolute_difference_in_changes_between_members_as_percent_of_their_mean_size": 89.3}, "r²SCAN-D4 against ωB97M-V": {"on_each_member's_sign": {"agree": 4, "disagree": 0}, "on_each_pair's_order": {"agree": 5, "disagree": 0, "too_close_to_tell": 1}, "mean_difference": 0.425, "mean_absolute_difference_as_percent_of_the_mean_size": 9.9, "mean_absolute_difference_in_changes_between_members_as_percent_of_their_mean_size": 98.8}}}, {"quantity": "log₁₀ K of binding, with no outer waters", "methods_and_checks": ["Single points in def2-TZVPD and SMD water, with any CCSD(T) in a local approximation (DLPNO) and near its basis limit, on B3LYP-D4's structures and vibrations of the lowest forms that a learned potential proposed, at 25 °C. Each species' form was chosen by ωB97M-V, allowing for outer waters, and so needn't be its lowest without them, or in another method. Against 553 binding constants that were measured, or follow from measured constants, ωB97M-V's values with no outer waters were 9.3 powers of ten off on average (185% of their mean size), with a mean error of +9.3. The other methods' average misses were: PBE0-D3(BJ) 10.0, r²SCAN-D4 10.1, LC-ωPBE-D3(BJ) 10.4, CCSD(T) 9.1 (on 188). Between like-charged cases that differ only in the ion or the ligand, the 2741 changes were off by 121% of their measured mean size, and 93% of the 1754 of a power of ten or more had the right sign. Within one oxidation state, the 2708 changes were off by 120% of their measured mean size, and 93% of the 1736 of a power of ten or more had the right sign. The check of ωB97M-V, whose marks were 2 powers of ten, 50% and 85%, was missed."], "members": [{"member": "Co", "note": "[Co(H₂O)₆]²⁺ + C₂H₃N₄⁻ ⇌ [Co(C₂H₃N₄)(H₂O)₅]⁺ + H₂O.", "ωB97M-V": 9.7, "PBE0-D3(BJ)": 11.3, "r²SCAN-D4": 10.9, "LC-ωPBE-D3(BJ)": 11.2}, {"member": "Ni", "note": "[Ni(H₂O)₆]²⁺ + C₂H₃N₄⁻ ⇌ [Ni(C₂H₄N₄)(OH)(H₂O)₄]⁺ + H₂O.", "ωB97M-V": 9.9, "PBE0-D3(BJ)": 11.7, "r²SCAN-D4": 12.0, "LC-ωPBE-D3(BJ)": 12.6}, {"member": "Cu", "note": "[Cu(H₂O)₆]²⁺ + C₂H₃N₄⁻ ⇌ [Cu(C₂H₄N₄)(OH)(H₂O)₃]⁺ + 2 H₂O.", "ωB97M-V": 15.4, "PBE0-D3(BJ)": 18.1, "r²SCAN-D4": 18.6, "LC-ωPBE-D3(BJ)": 19.6}, {"member": "Zn", "note": "[Zn(H₂O)₆]²⁺ + C₂H₃N₄⁻ ⇌ [Zn(C₂H₃N₄)(H₂O)₅]⁺ + H₂O.", "ωB97M-V": 8.7, "PBE0-D3(BJ)": 10.1, "r²SCAN-D4": 9.3, "LC-ωPBE-D3(BJ)": 9.9, "CCSD(T)": 8.3}], "agreement": {"margin": 0.5, "all methods": {"on_each_member's_sign": {"agree": 4, "disagree": 0}, "on_each_pair's_order": {"agree": 5, "disagree": 0, "too_close_to_tell": 1}}, "PBE0-D3(BJ) against ωB97M-V": {"on_each_member's_sign": {"agree": 4, "disagree": 0}, "on_each_pair's_order": {"agree": 5, "disagree": 0, "too_close_to_tell": 1}, "mean_difference": 1.88, "mean_absolute_difference_as_percent_of_the_mean_size": 17.2, "mean_absolute_difference_in_changes_between_members_as_percent_of_their_mean_size": 20.2}, "r²SCAN-D4 against ωB97M-V": {"on_each_member's_sign": {"agree": 4, "disagree": 0}, "on_each_pair's_order": {"agree": 5, "disagree": 0, "too_close_to_tell": 1}, "mean_difference": 1.78, "mean_absolute_difference_as_percent_of_the_mean_size": 16.2, "mean_absolute_difference_in_changes_between_members_as_percent_of_their_mean_size": 42.9}, "LC-ωPBE-D3(BJ) against ωB97M-V": {"on_each_member's_sign": {"agree": 4, "disagree": 0}, "on_each_pair's_order": {"agree": 5, "disagree": 0, "too_close_to_tell": 1}, "mean_difference": 2.4, "mean_absolute_difference_as_percent_of_the_mean_size": 22.0, "mean_absolute_difference_in_changes_between_members_as_percent_of_their_mean_size": 50.2}}}, {"quantity": "the product's shortest bond from the centre to that ligand, in Å", "methods_and_checks": ["B3LYP-D4 in C-PCM water, with no outer waters. Each species' form was chosen by ωB97M-V, allowing for outer waters, and so needn't be its lowest without them, or in another method."], "members": [{"member": "Co", "note": "In [Co(C₂H₃N₄)(H₂O)₅]⁺.", "B3LYP-D4": 2.068}, {"member": "Ni", "note": "In [Ni(C₂H₄N₄)(OH)(H₂O)₄]⁺.", "B3LYP-D4": 2.062}, {"member": "Cu", "note": "In [Cu(C₂H₄N₄)(OH)(H₂O)₃]⁺.", "B3LYP-D4": 1.994}, {"member": "Zn", "note": "In [Zn(C₂H₃N₄)(H₂O)₅]⁺.", "B3LYP-D4": 2.047}]}]}